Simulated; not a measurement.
{"formula": "Sr2GaMoO6", "space_group": "P2_1/c", "property": "vacancy", "of": {"defect": "Sr vacancy", "charge": 0}, "method": {"name": "r²SCAN+U (U = 2.7 eV on Mo) supercell, relaxed in a fixed cell", "program": "dft", "known_error": ""}, "notes": ["It is in a ferromagnetic supercell of 80 atoms that repeats every 11.1 Å.", "In the compound the chemical potential of Sr is at most its element's, and wherever it is lower, the vacancy costs less by as much.", "Only the neutral defect was calculated, though in a crystal with a gap a charged one may cost less.", "The remaining notes are on the crystal's structure and ground state.", "The crystal's structure is within 0.1 Å of space group C2/m.", "The gap in r²SCAN+U may be too narrow, but a U on Mo or W can also open a gap in a crystal that is really a metal.", "r²SCAN+U can choose the wrong magnetic order, or give one to a crystal that really has none.", "A U can give moments to a compound with one d electron that really has none, as it does the metal SrVO₃, and VO₂, whose ions really pair."], "values": {"formation_energy_with_its_atom_put_in_its_element_eV": 5.64, "element_as": "fcc Sr (space group Fm-3m, ferromagnetic in r²SCAN, unlike the real metal; the moments lower that metal by about 8 meV per Sr atom)", "change_of_net_moment_muB": -2.0}, "structure": {"cell": {"a": 5.56, "b": 5.528, "c": 9.641, "beta": 125.19}, "sites": [["Sr", "4e", 0.249, 0.0004, 0.7496], ["Ga", "2a", 0, 0, 0], ["Mo", "2d", 0.5, 0, 0.5], ["O", "4e", 0.2235, 0.253, 0.4773], ["O", "4e", 0.2398, 0.7567, 0.4812], ["O", "4e", 0.2883, -0.0014, 0.2477]], "relaxed_in": "r²SCAN+U (U = 2.7 eV on Mo)", "starting_structure": "a calculated one from the Alexandria database"}, "ground_state": {"method": "r²SCAN+U", "program": "dft", "energy_above_hull_meV_per_atom": 15, "magnetic_order": "ferromagnetic"}, "notes_on_the_results": {"notes": ["Relaxing moves the nearest atoms: 12 O by between 0.02 Å inwards and 0.23 Å outwards.", "The crystal's gap in r²SCAN+U is 1.00 eV, and the vacancy leaves no level deep in it, and no free electrons or holes.", "If Sr's charge in the crystal is +2, as was assumed, its vacancy leaves two holes. A U can hold them on single atoms, so relaxations were started with them on chosen atoms, and with none chosen. In the lowest, they go mainly to 2 Mo at 3.4 Å from the empty site. The moment within those atoms' spheres is 0.0 μB, against 0.5 in the crystal. Every start ended in that state. No start put a lone hole on a single anion. Other placements may be lower.", "A learned potential (PET-OMat) gave DFT its first guess, and found no other low minimum by pushing the atoms around this vacancy. Two further starting structures for DFT had a new bond between two of the vacancy's anions. Those gave no clearly lower form."]}, "run_times": {"this_property": ["The learned potential PET-OMat, relaxations of a supercell with a vacancy (79 atoms, 1 defect position): 86 s on 16 vCPUs (Intel Xeon).", "r²SCAN+U relaxation in a fixed cell, 10 runs (9 k-points, spin-polarised): from 1.7 min (79 atoms, 11 steps) to 17 min (79 atoms, 22 steps) on 16 vCPUs, summing to 79 min.", "r²SCAN+U single point (20 atoms, 36 k-points, spin-polarised): 26 s on 4 vCPUs (Intel Xeon).", "r²SCAN+U single point, 3 runs (spin-polarised): from 5 s (20 atoms, 64 k-points) to 3.5 min (79 atoms, 16 k-points) on 16 vCPUs, summing to 4.5 min.", "Together these used 23 vCPU-hours.", "Its runs, timed or not, include those on the perfect crystal, but not any shared ones behind its element's energy."]}}